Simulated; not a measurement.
{"formula": "Li2SnSe3", "space_group": "Cc", "property": "surface energy and band edges", "of": {"face": "(2 0 -1)", "terminations": ["Se, with Sn at 0.27 Å beneath it as cut", "Li, with Se at 0.30 Å beneath it as cut"]}, "method": {"name": "r²SCAN+rVV10 on a slab", "program": "dft"}, "notes": ["The cut breaks 7.8 Li–Se (2.49 to 2.63 Å) and 2.0 Sn–Se (2.61 Å) bonds per nm², for the two new faces together.", "The slab's two sides differ, so its energy and stress are their means, and any pair of numbers is in the order of the terminations.", "The slab is bare and stoichiometric. A learned potential (PET-OMat) chose its cut.", "The values leave out spin–orbit coupling.", "The remaining notes are on the crystal's structure and ground state.", "The gap in r²SCAN+rVV10 is typically 20 to 30% too narrow, by our tests."], "caution": "Some of these results are doubtful; see the notes after them.", "values": {"mean_surface_energy_J_per_m2": null, "ionisation_energy_eV": null, "electron_affinity_eV": null}, "structure": {"cell": {"a": 12.522, "b": 7.21, "c": 7.826, "beta": 120.98}, "sites": [["Li", "4a", 0, 0.0658, 0], ["Li", "4a", 0.1739, 0.4123, 0.5264], ["Sn", "4a", 0.3172, 0.0852, -0.0068], ["Se", "4a", 0.1235, 0.0972, 0.3746], ["Se", "4a", 0.2921, 0.4174, 0.897], ["Se", "4a", 0.4575, 0.0797, 0.3828]], "relaxed_in": "r²SCAN+rVV10", "starting_structure": "a measured one from the Crystallography Open Database", "slab": {"atoms": 36, "thickness_A": 17.8, "surface_cell": {"a": 7.21, "b": 7.94, "gamma": 63.0}}}, "ground_state": {"method": "r²SCAN+rVV10", "program": "dft", "energy_above_hull_meV_per_atom": 0, "magnetic_order": "none"}, "notes_on_the_results": {"notes": ["As cut, the slab has an electric field inside, from a polar cut or from charge that passes between its sides, and it wasn't relaxed. Another termination of this face needn't have one. Such a field tilts a slab's levels, and makes its energy depend on its thickness. So its figures are unreliable, and none is given as a value."], "on_the_method": {"known_error": "None applies, since it gives no value."}}, "run_times": {"this_property": ["The learned potential PET-OMat, first guess at the structure, which DFT may not use (12 atoms): 10 s on 4 vCPUs (Intel Xeon).", "The learned potential PET-OMat, screening and relaxations of candidate slabs, 6 runs (at most 128 atoms): from 67 s (1 face) to 5.7 min (14 faces) on 16 vCPUs (AMD EPYC), summing to 12 min.", "r²SCAN+rVV10 single point, 37 runs: from 9 s (24 atoms, 24 k-points) to 4.2 min (72 atoms, 35 k-points, cell with vacuum) on 16 vCPUs, summing to 45 min.", "r²SCAN+rVV10 single point, 9 runs: from 17 s (12 atoms, 45 k-points) to 45 s (24 atoms, 30 k-points) on 4 vCPUs, summing to 3.5 min.", "r²SCAN+rVV10 relaxation in a fixed cell, 4 runs (9 k-points, cell with vacuum): from 26 s (24 atoms, 6 steps) to 61 s (36 atoms, 10 steps) on 16 vCPUs (AMD EPYC), summing to 2.5 min.", "r²SCAN+rVV10 single point with band energies, 2 runs (36 atoms, 9 k-points, bands at 20 k-points, cell with vacuum): 42 to 43 s each on 16 vCPUs (AMD EPYC).", "r²SCAN+rVV10 single point with band energies, 2 runs (12 atoms, bands at 1 k-point): 13 s (3×3×3 k-mesh) and 15 s (36 k-points) on 4 vCPUs (AMD EPYC).", "HSE06 single point, 3 runs: from 23 s (12 atoms, 36 k-points) to 36 s (24 atoms, 4 k-points, cell with vacuum) on 16 vCPUs (AMD EPYC), summing to 89 s.", "Together these used 17 vCPU-hours.", "These runs were for 13 cuts of its faces together."]}}